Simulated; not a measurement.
{"formula": "Cu3N", "space_group": "Pm-3m", "property": "barrier to an ion's migration", "of": {"ion": "Cu", "charge": 1, "mechanism": "vacancy", "path": "the easiest"}, "method": {"name": "r²SCAN in a supercell, on paths from nudged elastic bands in the learned potential PET-MAD", "program": "The DFT code, with UPET 0.3.1 and ASE 3.30 for the paths", "known_error": "For vacancies of singly charged cations in eleven crystals in our tests, plain r²SCAN missed measured barriers by 0.1 eV on average, and at worst by 0.3 eV."}, "notes": ["The barrier is the least energy, above the lowest form of one isolated vacancy, at which the hops that were found join into an endless path. The energy to make the vacancy, its binding to other defects, and zero-point motion are left out.", "The potential's own figures, the neighbours at the saddle and the size corrections come from structures that the learned potential PET-MAD relaxed and DFT didn't. The potential was trained on r²SCAN, and has no notion of charge.", "Each energy has its own size correction, for the strain between the defect and its periodic copies, which the potential finds in a cell of 256 atoms.", "The search follows a limited number of forms and hops, and can miss a lower path.", "Fixed settings of the search for hops, unless a run says otherwise: BFGS relaxes the defect's forms to 0.015 eV/Å or for 150 steps, whichever comes first. Each hop is first relaxed halfway along, in up to 5 of the roomiest ways past the atoms in between. Only hops that may bear on a barrier, and a few more, get a band, by one of those ways. Another way gets one only if its middle lies below that band's top, so a lower way can be missed. A band starts with 5 to 9 images between its ends, and has springs of 1 eV/Å² and the improved tangent. FIRE moves it to 0.3 eV/Å or for 25 steps, and then, with its top image climbing and looser limits for the others, to 0.04 eV/Å or for 80 steps. A band that passes a resting place is split there. A top image that hasn't settled is then moved on its own, by BFGS. A hop is given up if its ends relax to other places, if over 0.12 eV/Å is left on its top image, or if an atom jumps over 2.2 Å between images. In a larger cell BFGS relaxes each form and saddle to 0.01 eV/Å or for 110 steps, with a saddle kept from moving along its unstable mode, or along its band if none is found. It counts as lost there if its fastest atom's distance to one of its 4 nearest neighbours changes by over 0.3 Å. Any band still running 120 minutes into the search is stopped, and so is any relaxation at 180 minutes.", "Fixed settings of the denser bands in PET-MAD: up to 12 hops that still have no saddle, and may decide the easiest path or the barrier that was asked for, get such bands from two starts, and keep the lower. Those have 7 to 35 images between their ends, whatever number the run has set, and springs of 5 eV/Å². FIRE moves them whole for up to 250 steps, and only then do their top images climb, by BFGS. They are given up 220 minutes into the search, and in this potential the search's other two limits on time are 180 minutes longer than usual.", "Fixed settings of DFT's correction of a hop: it takes up to 10 quasi-Newton steps, which start from the potential's force constants and move no atom over 0.2 Å. They end once the next is predicted to change the energy by under 0.02 eV, or 0.06 after the last that is allowed, and that change is added. A saddle whose first forces reach 0.15 eV/Å (rms) is also tested by a step off it, if any step is left."], "caution": "Some of these results are doubtful; see the notes after them.", "values": {"barrier_eV": 0.58, "path_crosses_the_crystal": "in all three directions", "hops_calculated_in_DFT": [{"between": "two Cu sites", "length_Å": 2.68, "direction": "along ⟨110⟩", "saddle_above_the_lowest_form_eV": 0.58}], "neighbours_of_the_moving_ion": {"at_the_limiting_saddle": "1 N at 1.89 Å and 4 Cu at 2.46 to 2.62 Å", "nearest_other_atom_there": "N at 2.86 Å", "nearest_N_there_had_they_not_moved": "1.83 Å", "nearest_N_when_it_is_on_its_lattice_site": "2 at 1.89 Å"}, "size_correction_in_the_barrier_eV": 0.0, "by_the_learned_potential_alone": {"barrier_eV": 0.58, "energies_along_the_limiting_hop_without_size_correction_eV": [0.0, 0.17, 0.5, 0.58, 0.5, 0.17, 0.0], "limiting_hop_bows_by_Å": 0.5}}, "structure": {"cell": {"a": 3.788}, "sites": [["Cu", "3c", 0, 0.5, 0.5], ["N", "1b", 0.5, 0.5, 0.5]], "relaxed_in": "r²SCAN", "starting_structure": "a measured one from the Crystallography Open Database"}, "ground_state": {"method": "r²SCAN", "program": "dft", "energy_above_hull_meV_per_atom": 242, "magnetic_order": "none"}, "notes_on_the_results": {"notes": ["The supercell has 64 atoms and repeats every 10.7 Å, with the crystal's lattice held. The vacancy is made by removing Cu⁺, against a uniform background charge, so no polaron goes with it. The crystal's gap is too narrow to tell whether the vacancy keeps that charge, or passes some of it to the bands.", "For the vacancy and the saddle, DFT's energy is that of a structure which the potential relaxed and DFT didn't, since DFT's forces on it were already small.", "On the potential's vacancy and saddle, r²SCAN found forces of 0.05 eV/Å (rms), for which the change from relaxing, under 0.02 eV, was only estimated.", "Of 3 candidate hops, the potential has a finished band for 2. With no correction for the cell's size, it has the limiting hop's top at 0.58 eV. The lowest hop that this calculation left to the potential is one of 3.79 Å along ⟨100⟩, with its top at 0.96 eV. Those with no finished band include one of 3.79 Å along ⟨100⟩, whose roughly relaxed middle lies at 3.10 eV.", "In the supercell the potential has 0.58 eV for the saddle that limits its own easiest path, and on the same structures, with no atom moved, a second potential, PET-OMat, has 0.49 eV.", "The remaining notes are on the crystal's structure and ground state.", "Learned potentials relaxed some other structures of this formula and put them higher, and DFT didn't calculate them, so one may still be lower.", "In r²SCAN, a gap as narrow as this crystal's is often half the real one, or less."]}, "run_times": {"this_property": ["The learned potential PET-MAD, relaxations and nudged elastic bands for a vacancy's hops, then single points of the smaller cell in PET-OMat (63 atoms, at least 2 paths, minima and saddles relaxed again with 255 atoms): 8.8 min on 16 vCPUs (AMD EPYC).", "The learned potential PET-MAD, finite-difference Hessian to precondition DFT's steps, 2 runs (63 atoms): 63 s each on 4 vCPUs (AMD EPYC).", "r²SCAN single point, 2 runs (63 atoms, 2×2×2 k-mesh, charged cell): 38 to 60 s each on 4 vCPUs (AMD EPYC).", "Together these used 2.6 vCPU-hours."]}}